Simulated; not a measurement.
{"formula": "BaSiP2", "space_group": "I-42d", "property": "electric field gradients and quadrupole couplings", "method": {"name": "r²SCAN+rVV10", "program": "dft", "known_error": "In our tests on 74 crystals, 83 quadrupole couplings of various elements lay typically 10% from the measured ones, and within 25% four times in five, though small ones can be far off."}, "notes": ["The gradients are for atoms at rest. Vzz is the tensor's principal value of largest size. A coupling is the size of eQVzz/h, for the isotope's tabulated quadrupole moment Q (Stone, IAEA, INDC(NDS)-0833, 2021)."], "caution": "The crystal's structure or ground state is in some doubt; see the notes after the results.", "structure": {"cell": {"a": 7.07, "c": 7.798}, "sites": [["Ba", "4a", 0, 0, 0], ["Si", "4b", 0, 0, 0.5], ["P", "8d", 0.355, 0.25, 0.125]], "relaxed_in": "r²SCAN+rVV10", "starting_structure": "a calculated one from the Alexandria database"}, "values": {"sites": {"Ba": {"Vzz_1e21_V_per_m2": 4.87, "asymmetry": 0.0, "Vzz_axis": "along c", "isotope": "137Ba", "quadrupole_coupling_size_MHz": 27.8, "highest_NQR_line_MHz": 13.9}, "Si": {"Vzz_1e21_V_per_m2": 2.39, "asymmetry": 0.0}, "P": {"Vzz_1e21_V_per_m2": 6.23, "asymmetry": 0.5}}}, "ground_state": {"method": "r²SCAN+rVV10", "program": "dft", "energy_above_hull_meV_per_atom": 38, "magnetic_order": "none"}, "notes_on_the_results": {"notes": ["The remaining notes are on the crystal's structure and ground state.", "The crystal lies 38 meV per atom above another structure of this formula, one from Alexandria in space group C2/c.", "At its size, the gap in r²SCAN+rVV10 is typically 20 to 40% too narrow, by our tests, and can be under half the real one."]}, "run_times": {"this_property": ["r²SCAN+rVV10 single point with electric field gradients (8 atoms, 192 k-points): 11 s on 4 vCPUs (AMD EPYC)."]}}